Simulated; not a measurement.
{"formula": "Ta2Co3Ge", "space_group": "P6_3/mmc", "property": "Bader charges", "method": {"name": "r²SCAN, with Bader's analysis of the density", "program": "our DFT code", "known_error": "In our tests on over 100 crystals, our DFT code's and VASP's mean charges of an element differed by 0.01 e in the median, and by about 0.3 e at most, in perchlorates, where our DFT code's match a calculation with all the electrons."}, "notes": ["A Bader charge is not an oxidation state: in a salt it's usually smaller, and in an alloy it also counts how the atoms share the space.", "Our own script averages the atoms' charges, and gives any maximum of the density on a bond between two like atoms of a non-metal or metalloid to those atoms.", "Electrons between the atoms, as in an electride, count as an atom's unless the density has a maximum there.", "The values leave out spin–orbit coupling.", "The remaining notes are on the crystal's structure and ground state.", "r²SCAN puts the magnetic metals Cr, Fe and Co too low in energy beside many of their compounds, so one that has been made can seem unstable, most of all where that element is among its competing phases.", "r²SCAN can give a metal moments that are too large, or that the real one lacks, and can choose the wrong order."], "structure": {"cell": {"a": 4.85, "c": 7.624}, "sites": [["Ta", "4f", "1/3", "2/3", 0.0603], ["Co", "6h", 0.8287, 0.6574, 0.25], ["Ge", "2a", 0, 0, 0]], "relaxed_in": "r²SCAN", "starting_structure": "a calculated one from the Materials Project"}, "values": {"mean_charges_e": {"Ta": 1.05, "Co": -0.55, "Ge": -0.46}, "mean_basin_volumes_Å3": {"Ta": 14.1, "Co": 11.9, "Ge": 13.7}}, "ground_state": {"method": "r²SCAN", "program": "our DFT code", "energy_above_hull_meV_per_atom": 77, "magnetic_order": "antiferromagnetic"}, "run_times": {"this_property": ["Our DFT code, r²SCAN single point with Bader charges (24 atoms, 350 k-points, spin-polarised): 3.2 min on 16 vCPUs (AMD EPYC)."]}}